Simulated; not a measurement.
{"formula": "CaLaMg", "space_group": "P4/nmm", "property": "electric field gradients and quadrupole couplings", "method": {"name": "r²SCAN", "program": "dft", "known_error": "These runs use the DFT code's usual PAW data, as the ground state did."}, "notes": ["The gradients are for atoms at rest. Vzz is the tensor's principal value of largest size. A coupling is the size of eQVzz/h, for the isotope's tabulated quadrupole moment Q (Stone, IAEA, INDC(NDS)-0833, 2021).", "The gradients are those of the magnetic state, whose order, uneven filling of the orbitals or slight distortion can give a site a gradient or an asymmetry that the structure's symmetry forbids. Where it makes a site's atoms differ, the largest is given. An NQR line leaves out the hyperfine field of that order, which would split it."], "caution": "Some of these results are doubtful; see the notes after them.", "structure": {"origin_choice": 2, "cell": {"a": 3.976, "c": 13.065}, "sites": [["Ca", "2c", 0.25, 0.25, 0.1052], ["La", "2c", 0.25, 0.25, 0.4074], ["Mg", "2c", 0.25, 0.25, 0.7448]], "relaxed_in": "r²SCAN", "starting_structure": "a calculated one from the Alexandria database"}, "values": {"sites": {"Ca": {"Vzz_1e21_V_per_m2": -0.17, "asymmetry": 0.0, "isotope": "43Ca", "quadrupole_coupling_size_MHz": 0.172, "highest_NQR_line_MHz": 0.037}, "La": {"Vzz_1e21_V_per_m2": 2.7, "asymmetry": 0.0, "Vzz_axis": "along c", "isotope": "139La", "quadrupole_coupling_size_MHz": 13.4, "highest_NQR_line_MHz": 2.88}, "Mg": {"Vzz_1e21_V_per_m2": -0.05, "asymmetry": 0.0, "isotope": "25Mg", "quadrupole_coupling_size_MHz": 0.217, "highest_NQR_line_MHz": 0.065}}}, "ground_state": {"method": "r²SCAN", "program": "dft", "energy_above_hull_meV_per_atom": null, "magnetic_order": "ferromagnetic", "kind_of_order_is_decided_in_this_method": false}, "notes_on_the_results": {"notes": ["At Ca and Mg, a coarser mesh of k-points may change the gradient by up to a quarter, or by 0.04 × 10²¹ V/m² where it is small.", "The remaining notes are on the crystal's structure and ground state.", "The magnetic order is undecided, since the lowest states are too close to rank with confidence. DFT often gives a metal weak moments that the real one lacks, so this one's may not be real.", "We don't give the energy above the hull, which is in doubt."]}, "run_times": {"this_property": ["r²SCAN single point with electric field gradients (6 atoms, 1,936 k-points, spin-polarised): 2.7 min on 4 vCPUs (Intel Xeon).", "r²SCAN single point with electric field gradients on a coarser k-mesh as a check (6 atoms, 972 k-points, spin-polarised): 96 s on 4 vCPUs (Intel Xeon).", "Together these used 17 vCPU-minutes."]}}